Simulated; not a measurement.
{"formula": "CdRh2O4", "space_group": "Fd-3m", "property": "band gap", "method": {"name": "HSE06, without phonons or spin–orbit coupling, but for the values that name the coupling", "program": "dft"}, "notes": ["If this gap lies between the filled and the empty d levels of Rh, excitations within that shell can absorb light far below it.", "HSE06's band edges were sought on its k-mesh, at points where the ground state's bands lie at or near their edges, and where its own levels pointed to a narrower gap. So a place that symmetry doesn't fix is usually taken from those bands, and is only rough.", "Coordinates of k are in the reciprocal axes of the conventional cell."], "values": {"band_gap_eV": 2.75, "gap_type": "direct", "valence_top_at": "near k = (0.9, 0, 0)", "conduction_bottom_at": "near k = (0.9, 0, 0)", "least_direct_gap_eV": 2.75, "band_gap_with_spin_orbit_eV": 2.75}, "structure": {"origin_choice": 2, "cell": {"a": 8.795}, "sites": [["Cd", "8a", 0.125, 0.125, 0.125], ["Rh", "16d", 0.5, 0.5, 0.5], ["O", "32e", 0.2679, 0.2679, 0.2679]], "relaxed_in": "r²SCAN", "starting_structure": "a measured one from the Crystallography Open Database"}, "ground_state": {"method": "r²SCAN", "program": "dft", "energy_above_hull_meV_per_atom": 0, "band_gap_eV": 1.26, "magnetic_order": "none"}, "notes_on_the_results": {"notes": ["Spin–orbit coupling doesn't change the gap in r²SCAN on this structure, and so is taken not to change HSE06's."], "on_the_method": {"known_error": "In our tests on 13 compounds of Ru, Rh or Os without moments, to which it gave under 2.3 eV, HSE06's gap was always wider than the measured one, by 0.35 eV on average."}}, "run_times": {"this_property": ["HSE06 single point with band energies (14 atoms, 5×5×5 k-mesh, bands at 4 k-points): 23 s on 16 vCPUs (AMD EPYC).", "r²SCAN+SOC single point with band energies (14 atoms, 4×4×4 k-mesh, with a search for the band edges over many further k-points): 8 s on 16 vCPUs (AMD EPYC).", "Together these used 8.3 vCPU-minutes.", "Of these, the runs added for a study of the band edges with spin–orbit coupling (methods run: r²SCAN+SOC) used 2.1 vCPU-minutes.", "A calculation may also rest on runs that weren't added for it."]}}